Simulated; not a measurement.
{"step": "NH3* → NH2* + H*", "face": "TaSi₂(10-12)", "about": "Part of a network of reactions for the thermal atomic layer deposition of TaSi2 on itself. The slab was cut from the crystal at rev-vdW-DF2's lattice (a = 4.800, c = 6.586 Å), and is 7.6 Å thick, with its lowest 52% of atoms held and Si outermost. In rev-vdW-DF2 it had the lowest surface energy of 24 endings of 6 low-index faces that aren't polar, each in its smallest cell, at chemical potentials midway between those of the film's equilibria with its two neighbouring solids. In rev-vdW-DF2's tests of this slab with Cl, CO and an adatom, a finer k-mesh than the energies' moved an energy of adsorption by up to 0.009 eV (0.6%), a wider cell (where the site was the same) by 0.01 eV (0.7%), and more held layers by 0.06 eV (3.8%), where the percentages are of those energies' mean size.", "method": "Plane-wave PAW DFT in our DFT code. rev-vdW-DF2 made the structures and vibrations, from starts that learned potentials proposed, and r²SCAN+rVV10, optB88-vdW and RPBE are single points on those structures. optB88-vdW is close kin to rev-vdW-DF2, so their agreement shows little, and RPBE has no dispersion, so it binds large fragments too weakly. A star marks what is adsorbed. Each fragment is alone in its cell on a clean face, where a film that grows is crowded and rough. Energies are electronic, with no zero-point energy unless they say so. The slab is Ta27Si60, with its lowest 45 atoms held, in a cell of 1.53 nm² by 22.5 Å, with a dipole correction. Its k-mesh is 2×2 shifted for structures and 3×3 shifted for energies, which are extrapolated from a Gaussian smearing of 0.2 eV. Each energy had a search for lower electronic states. rev-vdW-DF2's also tested for a magnet, and the other methods have spin only where it found one. Wavenumbers are with the slab held still, so by the reduced mass the stretch of a bond to one of its atoms is too low, by up to about half where that atom is much the lighter. Reactants and products are each at their lowest found, and apart, from runs that aren't among those timed here. Free molecules and solids were relaxed in rev-vdW-DF2 too, in cells and meshes of their own, and each method has one cutoff for them and the slab. Atoms count as bonded within 1.22 times the sum of their covalent radii plus 0.1 Å, and hollows of different stacking aren't told apart.", "search": "The learned potential PET-MAD began 18 scans and 40 guesses with the bonds half made, and refined the lowest, which it also tried at 24 other places. Another learned potential climbed from 32 copies of the lowest tops. DFT tried 3 of the lowest paths, and a lower one may exist. Moves between sites and conformers are taken to be faster than the step. One calculator jumped between all these structures, which is the likely cause of any warning on its trajectory's energy.", "known_errors": ["Against 15 barriers of small molecules on Ru, Rh, Ir and NiAl, derived from measurements (three are those of functionals that match molecular beams, one of them RPBE), the mean absolute error was 0.41 eV (46% of the mean size) in rev-vdW-DF2, 0.50 (55%) in r²SCAN+rVV10, 0.35 (39%) in optB88-vdW and 0.16 (18%) in RPBE. On average rev-vdW-DF2 put the 7 from the gas 0.56 eV (77%) too low, the 5 splittings on the surface 0.29 eV (31%) too low and the 3 recombinations 0.28 eV (22%) too high. In rev-vdW-DF2, 29 differences between them of over 0.2 eV (0.87 on average) were 58% off, and 86% had the right sign. So rev-vdW-DF2 missed our pass mark (0.2 eV and 25%, with differences under 50% off and 85% right in sign). RPBE met it. Trends between faces are barely tested. No measured case had a halogen, a precursor or a large ligand, or was on Mo or a silicide.", "A random 162 steps were searched again on PET-MAD alone, about three times as hard and from another seed. In rev-vdW-DF2 its top was over 0.1 eV lower (about 14% of a typical barrier) in 24, and that much higher in 11. Only 10 of the lower ones were converged saddles that lead to the products, and those were at most 0.5 eV lower.", "As a test of the program alone, VASP made r²SCAN+rVV10 single points on the same structures for 1099 steps of smaller fragments without spin. Its barriers differed from our DFT code's by a mean 0.004 eV (0.6% of their mean size), and by at most 0.03."], "outcome": "The top is a saddle that was converged on DFT's forces, with a negative curvature along its mode. DFT relaxations from its two sides gave the structures before and after it. Those could stop at 0.05 eV/Å, so either may be a shelf and no true minimum.", "top_above_the_reactants_eV": {"rev-vdW-DF2": 1.05, "r²SCAN+rVV10": 1.05, "optB88-vdW": 1.07, "RPBE": 1.12, "range": "0.07 eV, 7% of their mean size (0.02 eV without RPBE)"}, "top_above_the_free_molecule_eV": {"rev-vdW-DF2": 0.16, "r²SCAN+rVV10": 0.07, "optB88-vdW": 0.2, "RPBE": 0.67, "range": "0.60 eV, 218% of their mean size (0.13 eV without RPBE)", "signs": "agree"}, "reaction_energy_eV": {"rev-vdW-DF2": -0.7, "r²SCAN+rVV10": -0.84, "optB88-vdW": -0.69, "RPBE": -0.5, "range": "0.34 eV, 50% of their mean size (0.15 eV without RPBE)", "signs": "agree"}, "rates": {"about": "By transition-state theory, at kT/h over the highest in free energy of the top and the two sides, with no tunnelling, diffusion or count of equivalent paths. Where two fragments meet, a constant is per site, and is to be multiplied by both coverages. The adsorbate's atoms vibrate harmonically on a rigid slab, with imaginary modes and those under 50 cm⁻¹ raised to that, which understates the entropy of what is loosely bound.", "°C": [200, 300, 400], "forward": {"rev-vdW-DF2_zero_point_change_to_the_top_eV": -0.22, "rev-vdW-DF2_prefactor_over_the_top_at_300_°C_per_s": "4.5e+12", "log10_rate_constant_per_s": {"rev-vdW-DF2": [3.8, 5.4, 6.5], "r²SCAN+rVV10": [3.8, 5.3, 6.5], "optB88-vdW": [3.6, 5.2, 6.3], "RPBE": [3.1, 4.8, 6.0], "range": [0.7, 0.6, 0.5], "range_without_RPBE": [0.2, 0.2, 0.2]}}, "backward": {"rev-vdW-DF2_zero_point_change_to_the_top_eV": -0.09, "rev-vdW-DF2_prefactor_over_the_top_at_300_°C_per_s": "2.2e+13", "log10_rate_constant_per_s": {"rev-vdW-DF2": [-4.4, -1.3, 1.0], "r²SCAN+rVV10": [-6.0, -2.5, -0.1], "optB88-vdW": [-4.6, -1.4, 0.9], "RPBE": [-3.1, -0.1, 1.9], "range": [2.9, 2.4, 2.0], "range_without_RPBE": [1.6, 1.2, 1.1]}}, "from_the_gas": {"about": "Of an ideal gas that is trapped at every collision, and then either leaves or takes this step, on 15 sites a nm².", "collisions_per_site_and_s_at_10_Pa": [20000.0, 18000.0, 16000.0], "log10_chance_per_collision": {"rev-vdW-DF2": [-3.8, -3.7, -3.5], "r²SCAN+rVV10": [-2.9, -2.9, -2.8], "optB88-vdW": [-4.2, -4.0, -3.7], "RPBE": [-9.2, -8.1, -7.3], "range": [6.3, 5.2, 4.5], "range_without_RPBE": [1.3, 1.1, 0.9]}}}, "in_rev-vdW-DF2": {"apart": {"NH3*": "N to 1 Ta", "H*": "H to 1 Si and 1 Ta", "NH2*": "N to 1 Si and 1 Ta"}, "along_the_path": {"before": {"eV_against_the_top_on_the_structures_mesh": -0.86, "parting_N1–H4_Å": 1.03, "bonded": "N to 1 Si"}, "top": {"eV_against_the_top_on_the_structures_mesh": 0.0, "parting_N1–H4_Å": 1.54, "bonded": "N to 1 Si; H to 1 Si"}, "after": {"eV_against_the_top_on_the_structures_mesh": -1.02, "parting_N1–H4_Å": 3.39, "bonded": "N to 1 Si; H to 1 Si and 1 Ta"}}, "at_the_top": {"bonds_to_the_slab_Å": {"N1–Si(s)": [1.83], "H4–Si(s)": [1.73]}, "own_bonds_Å": {"N1–H2": 1.03, "N1–H3": 1.02}, "bader_charge_e": -0.63, "bader_charges_e": {"N1": -1.33, "H2": 0.38, "H3": 0.38, "H4": -0.05}, "work_function_eV": {"clean": 4.94, "with_it": 4.48}, "largest_move_of_a_slab_atom_Å": 0.12, "wavenumbers_cm-1": "1146i 105 236 451 519 687 780 862 1075 1509 3316 3424", "structure_Å": "N1 0.00 0.00 1.35; H2 0.35 0.73 1.99; H3 -0.80 -0.48 1.79; H4 0.92 -1.21 1.11; Si(s) -0.17 0.49 -0.40; Si(s) 1.17 -2.53 0.01"}}, "notes": ["No barrier was sought between the gas and its adsorbed state."], "run_times": ["a search for a fragment's poses with the learned potential PET-MAD (91 atoms): 126 s on 16 vCPUs (AMD EPYC).", "a search for a step's saddles with the learned potential PET-MAD (91 atoms): 748 s on 16 vCPUs (AMD EPYC).", "rev-vdW-DF2 search for a saddle and its ends in our DFT code, with the learned potential PET-MAD choosing the steps (91 atoms): 917 s on 16 vCPUs (AMD EPYC).", "rev-vdW-DF2 relaxation of a slab in our DFT code (87 atoms): 36 s on 16 vCPUs (AMD EPYC).", "rev-vdW-DF2 single point on a slab in our DFT code, with a search for lower electronic states, 3 runs (87 to 91 atoms): 24 to 279 s each on 16 vCPUs (AMD EPYC).", "r²SCAN+rVV10 single point on a slab in our DFT code, with a search for lower electronic states, 2 runs (87 to 91 atoms): 109 to 265 s each on 16 vCPUs (AMD EPYC, Intel Xeon).", "optB88-vdW single point on a slab in our DFT code, with a search for lower electronic states, 2 runs (87 to 91 atoms): 45 to 144 s each on 16 vCPUs (AMD EPYC, Intel Xeon).", "RPBE single point on a slab in our DFT code, with a search for lower electronic states, 2 runs (87 to 91 atoms): 39 to 172 s each on 16 vCPUs (AMD EPYC, Intel Xeon).", "searches for saddles and their ends with a learned potential, and not DFT (91 atoms): 5 s on one shared H100.", "rev-vdW-DF2 force constants of an adsorbate by finite differences in our DFT code (91 atoms): 981 s on 16 vCPUs (Intel Xeon)."]}